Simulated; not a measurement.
{"formula": "VO", "space_group": "Pmmn", "property": "surface energy and band edges", "of": {"face": "(1 0 1)", "termination": "VO, with VO at 0.14 Å beneath it as cut"}, "method": {"name": "r²SCAN+U (U = 1 eV on V) on a slab, with HSE06 for the band edges that are marked so", "program": "dft", "known_error": "Magnets with a gap are untested, and on ten faces of other crystals ionisation energies were on average 0.8 eV too low in r²SCAN and 0.4 eV off in HSE06, and up to 1.7 and 1.1 too low. No slab in those tests had a U."}, "notes": ["The slab was started in the crystal's magnetic order, and no other was tried at the face.", "The band edges are the crystal's own, and leave out the face's states in the gap.", "The moments are sizes, for each element's outermost atoms, however deep those lie. Each is within a sphere whose radius is about 0.4 of its atom's shortest bond, so a change in that bond at the face changes the value by that alone.", "The cut breaks 21.5 V–O (2.15 to 2.17 Å) bonds per nm², for the two new faces together.", "With a U, the d or f electrons at a face may have several states, and no other was sought.", "The slab is bare and stoichiometric. A learned potential (PET-OMat) chose its cut and starting positions, from which r²SCAN+U relaxed it, with its middle held. A reconstruction may have been missed.", "The remaining notes are on the crystal's structure and ground state.", "A non-collinear magnetic order, of which none was calculated, may be lower.", "In our tests on oxides, the gap in r²SCAN with a U missed measured ones by 0.5 eV on average, and was about as often too wide as too narrow.", "r²SCAN+U can choose the wrong magnetic order, or give one to a crystal that really has none."], "caution": "Some of these results are doubtful; see the notes after them.", "structure": {"origin_choice": 2, "cell": {"a": 3.149, "b": 4.299, "c": 2.958}, "sites": [["V", "2a", 0.25, 0.25, 0.2146], ["O", "2b", 0.25, 0.75, 0.2818]], "relaxed_in": "r²SCAN+U (U = 1 eV on V)", "starting_structure": "a calculated one from the Materials Project", "slab": {"atoms": 128, "thickness_A": 17.2, "surface_cell": {"a": 8.64, "b": 8.6, "gamma": 90.0}}}, "values": {"surface_energy_J_per_m2": 1.37, "ionisation_energy_eV": 2.22, "electron_affinity_eV": -0.05, "ionisation_energy_hse06_eV": 2.59, "electron_affinity_hse06_eV": -0.57, "gap_at_face_eV": 0.82, "empty_surface_states_below_conduction_bottom_eV": 1.46, "tensile_surface_stress_averaged_over_directions_N_per_m": 2.3, "outer_atoms_move_out_from_slab_middle_A": {"O": -0.01, "V": -0.05}, "moment_within_spheres_of_topmost_atoms_μB": {"V": 2.2}, "their_moment_within_spheres_in_the_crystal_μB": {"V": 2.17}}, "ground_state": {"method": "r²SCAN+U", "program": "dft", "energy_above_hull_meV_per_atom": 0, "magnetic_order": "antiferromagnetic"}, "notes_on_the_results": {"notes": ["The lowest of the face's empty states lies only 1.40 eV under the vacuum level, and so may reach well outside the face.", "The remaining notes are on the crystal's structure and ground state.", "The crystal's relaxation began in space group C2/m with 4 atoms in the primitive cell, and ended within 0.03 Å of the higher symmetry of space group Pmmn.", "The lowest calculated mixture of competing phases rests on the fitted energy of V, with which that metal's compounds are usually off by 0.1 eV for each of its atoms, and seldom by over 0.3. Alloys and other metal-rich compounds of V are left out in r²SCAN+U, and one of them might lower the mixture."]}, "run_times": {"this_property": ["The learned potential PET-OMat, first guess at the structure, which DFT may not use (16 atoms): 12 s on 4 vCPUs (AMD EPYC).", "The learned potential PET-OMat, screening and relaxations of candidate slabs, 5 runs: from 9 s (at most 96 atoms) to 2.8 min (at most 96 atoms, 9 faces) on 16 vCPUs, summing to 5.6 min.", "r²SCAN+U relaxation in a fixed cell, 6 runs (spin-polarised, cell with vacuum): from 32 s (48 atoms, 9 k-points, 8 steps) to 3.9 min (176 atoms, 6 k-points, 3 steps) on 16 vCPUs, summing to 12 min.", "r²SCAN+U single point, 12 runs (spin-polarised): from 10 s (16 atoms, 200 k-points) to 9.8 min (176 atoms, 12 k-points, cell with vacuum) on 16 vCPUs, summing to 23 min.", "r²SCAN+U single point with band energies, 3 runs (spin-polarised, cell with vacuum): from 4.7 min (80 atoms, 25 k-points, bands at 22 k-points) to 14 min (176 atoms, 12 k-points, bands at 17 k-points) on 16 vCPUs (Intel Xeon), summing to 28 min.", "r²SCAN+U single point with band energies (8 atoms, 108 k-points, bands at 1 k-point, spin-polarised): 5 s on 4 vCPUs (AMD EPYC).", "HSE06 single point with band energies (8 atoms, 108 k-points, bands at 7 k-points, spin-polarised): 9 s on 16 vCPUs (AMD EPYC).", "HSE06 single point, 3 runs (spin-polarised, cell with vacuum): from 2.4 min (48 atoms, 9 k-points) to 26 min (112 atoms, 4 k-points) on 16 vCPUs, summing to 35 min.", "Together these used 28 vCPU-hours.", "These runs were for 3 cuts of its faces together."]}}